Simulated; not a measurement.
{"formula": "Si", "space_group": "P2_1/m", "property": "band gap", "method": {"name": "HSE06, without phonons or spin–orbit coupling, but for the values that name the coupling", "program": "dft", "known_error": "In our tests on 150 semiconductors to which it gave 1 to 4 eV, HSE06 missed the measured gap by 0.3 eV on average, and was up to about 1 eV too narrow in ionic ones."}, "caution": "The crystal's structure or ground state is in some doubt; see the notes after the results.", "structure": {"cell": {"a": 6.631, "b": 3.844, "c": 14.768, "beta": 98.49}, "sites": [["Si", "2e", 0.011, 0.25, 0.2871], ["Si", "2e", 0.2303, 0.25, 0.9219], ["Si", "2e", 0.2835, 0.25, 0.0832], ["Si", "2e", 0.4811, 0.25, 0.6951], ["Si", "2e", 0.5367, 0.25, 0.8586], ["Si", "2e", 0.7081, 0.25, 0.3538], ["Si", "2e", 0.8102, 0.25, 0.6527], ["Si", "2e", 0.8944, 0.25, 0.5021], ["Si", "2e", 0.9581, 0.25, 0.1277]], "relaxed_in": "r²SCAN", "starting_structure": "a calculated one from the Open Quantum Materials Database"}, "values": {"band_gap_eV": 1.38, "gap_type": "direct", "valence_top_at": "Γ", "conduction_bottom_at": "Γ", "least_direct_gap_eV": 1.38, "band_gap_with_spin_orbit_eV": 1.38}, "measured": ["Measured on Si (phase not stated): band gap 1.12 eV (298 K, indirect, bulk).", "Measured on Si (Fd-3m): band gap 1.1 eV (bulk).", "Measured on Si (diamond, Fd-3m): band gap 1.14 eV (298 K).", "Measured on Si (Fd-3m): smallest direct gap 3.48 eV.", "Measured on Si (phase not stated): smallest direct gap 3.4 eV (4.2 K, at Γ point).", "Measured on Si (diamond structure, Fd-3m): smallest direct gap 3.35 eV (at Gamma point)."], "ground_state": {"method": "r²SCAN", "program": "dft", "energy_above_hull_meV_per_atom": 37, "band_gap_eV": 1.01, "magnetic_order": "none"}, "notes_on_the_results": {"notes": ["Spin–orbit coupling doesn't change the gap in r²SCAN on this structure, and so is taken not to change HSE06's.", "The remaining notes are on the crystal's structure and ground state.", "Another structure of this formula, a measured one (COD 4104917) in space group Fd-3m, lies 37 meV per atom below the crystal."]}, "run_times": {"this_property": ["HSE06 single point with band energies (18 atoms, 40 k-points, bands at 3 k-points): 14 s on 16 vCPUs (AMD EPYC).", "r²SCAN+SOC single point with band energies (18 atoms, 30 k-points, with a search for the band edges over many further k-points): 15 s on 16 vCPUs (AMD EPYC).", "Together these used 7.7 vCPU-minutes.", "Of these, the runs added for a study of the band edges with spin–orbit coupling (methods run: r²SCAN+SOC) used 4.0 vCPU-minutes.", "A calculation may also rest on runs that weren't added for it."]}}